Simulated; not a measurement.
{"formula": "FeTaMoO6", "space_group": "P4_2nm", "property": "lattice thermal conductivity", "of": {"temperature_K": 300}, "method": {"name": "the phonons' Boltzmann equation with three-phonon, four-phonon and isotope scattering but none by spins, and wave-like tunnelling between branches, on forces from r²SCAN+U", "program": "The DFT code, phono3py 4.13 and FourPhonon 1.3, with our own scripts for the force constants", "known_error": "Our test against measurement left out runs that failed such a check."}, "notes": ["The crystal is taken as perfectly ordered, and any mixing of its elements on one kind of site, as in a solid solution, would usually lower the conductivity, and greatly if their masses differ widely.", "The forces are those of the antiferromagnetic state that was calculated, at 0 K. Heat that the spins carry is left out, and so is their scattering of phonons. That scattering would lower the lattice's part, above all where the spins are disordered. In our test at 300 K, MnF₂, MnO and MnTe, and NiO and Fe₂O₃ with a U, came out at 0.7 to 1.4 times their measured conductivities, but Cr₂O₃ at 3.4 times.", "Wavevectors q are in the reciprocal axes of the conventional cell.", "The values leave out spin–orbit coupling.", "The remaining notes are on the crystal's structure and ground state.", "The gap in r²SCAN+U may be too narrow, but a U on Mo or W can also open a gap in a crystal that is really a metal.", "r²SCAN+U can choose the wrong magnetic order, or give one to a crystal that really has none."], "caution": "Some of these results are doubtful; see the notes after them.", "structure": {"cell": {"a": 4.676, "c": 9.383}, "sites": [["Fe", "2a", 0, 0, 0], ["Ta", "2a", 0, 0, 0.3367], ["Mo", "2a", 0, 0, 0.6649], ["O", "4c", 0.1923, 0.1923, 0.4973], ["O", "4c", 0.2058, 0.2058, 0.8214], ["O", "4c", 0.2139, 0.2139, 0.1789]], "relaxed_in": "r²SCAN+U (U = 2.5 eV on Fe and 2.7 eV on Mo)", "starting_structure": "a calculated one from the Alexandria database"}, "values": {"conductivity_W_per_m_K": null}, "ground_state": {"method": "r²SCAN+U", "program": "dft", "energy_above_hull_meV_per_atom": 51, "magnetic_order": "antiferromagnetic"}, "notes_on_the_results": {"notes": ["Those differ slightly, which adds to the error of any difference between the runs, and can by itself fail a check.", "The conductivity isn't settled, since the fitted force constants miss the cubic forces by 31.1%, where the limit is 25%. That is a failure of the fit, which in a magnet or a metal can come of the electrons changing their state as the atoms move.", "The solution itself came to 4.67 W/(m K), as a mean over directions. That and the figures below may be far off, and count as no values. The force constants were fitted to the forces in 36 randomly displaced supercells, with Born charges found by perturbation theory with PBEsol+U, on the crystal as relaxed in that, with a U of 3.5 eV on Fe and 4.38 eV on Mo.", "By direction, the solution came to 5.31 W/(m K) in the plane of a and b, and 3.39 along c.", "The heat capacity is 2.79 MJ/(m³ K). In displacements as large as classical thermal motion's, the cubic forces are 16% of the harmonic ones. The strongest bonds set that figure, which says little of a loosely held atom. Over all the modes, most of which carry little heat, the phonons' widths are on average 3.1% of their frequencies. Four-phonon collisions make 10% of the scattering of those that carry the heat.", "Half of the heat is carried by phonons below 78 cm⁻¹, and nine tenths below 207, in a spectrum that reaches 845. Half is carried by free paths of over 22 nm, in modes that hold 0.71% of the heat capacity. Half is carried by phonons that are faster than 2.9 km/s, and half by those that live longer than 6.5 ps. These medians follow whichever modes still carry the heat, so more scattering can raise them.", "By frequency, in steps of 50 cm⁻¹ from zero, the shares of the heat are 40, 30, 15, 5, 3 and 3%, with 4% above 300. By branch, counted from the lowest at each wavevector, the first 6 carry 18, 13, 24, 9, 14 and 3%, and the other 48 together 19%.", "These are the 8 modes with the largest shares of the heat on this mesh of 405 wavevectors, each with its number of equivalent wavevectors, its frequency, speed and lifetime, and their joint share: branch 3 at q = (1/9, 0, 0), ×4, 48 cm⁻¹, 5.9 km/s, 27 ps, 8.9%; branch 1 at q = (1/9, 0, 0), ×4, 27 cm⁻¹, 3.2 km/s, 52 ps, 5.0%; branch 1 at q = (1/9, 0, 1/5), ×8, 31 cm⁻¹, 2.7 km/s, 34 ps, 3.9%; branch 5 at q = (1/9, 1/9, 1/5), ×8, 91 cm⁻¹, 5.8 km/s, 8.0 ps, 3.7%; branch 3 at q = (0, 0, 1/5), ×2, 46 cm⁻¹, 6.3 km/s, 20 ps, 3.3%; branch 2 at q = (1/9, 0, 0), ×4, 40 cm⁻¹, 4.8 km/s, 13 ps, 2.8%; branch 2 at q = (0, 0, 1/5), ×2, 24 cm⁻¹, 3.2 km/s, 66 ps, 2.7%; branch 1 at q = (0, 0, 1/5), ×2, 24 cm⁻¹, 3.2 km/s, 66 ps, 2.7%. The modes nearest Γ also stand for the longer waves that the mesh misses, so their shares, and those of the lowest frequencies, depend on the mesh.", "It would be 11% higher without four-phonon scattering, 1% higher with one isotope of each element, and the same by relaxation times, which treat every collision as resisting the flow. Tunnelling between modes gives 12% of it, or 0.55 W/(m K), which is left out of the shares of the heat above. Our own correction for the longest sound waves, which phono3py's mesh samples poorly, gives 14% of the conductivity. In grains of 100 nm, whose walls scatter every phonon, it is 3.42 W/(m K), or 73% as much. That includes 0.56 W/(m K) of tunnelling, which was calculated again with the walls' scattering added to the modes' widths. Of the heat in those grains, tunnelling aside, half is carried below 91 cm⁻¹ and nine tenths below 257, and the lowest three branches carry 44%. With tunnelling, the conductivity within such a grain is 3.98 W/(m K) along a, 3.98 along b and 2.31 along c. Tunnelling isn't calculated again for the mean values without four-phonon scattering and with one isotope of each element, but is held at 0.55 W/(m K).", "By the fitted force constants, the lowest optical mode at Γ is 61 cm⁻¹, moving the atoms mostly perpendicular to c, with 74% of its kinetic energy on Ta and 19% on Mo; and the lowest mode of the waves that double the cell, at Z, is 45 cm⁻¹, moving the atoms mostly perpendicular to c, with 67% of its kinetic energy on Ta and 19% on Mo. A mode can be low because its atoms are heavy, so these shares needn't show which atom is held most loosely.", "A separate calculation of its harmonic spectrum, by frozen waves, found no imaginary mode at its own wavevectors."]}, "run_times": {"this_property": ["Drawing of randomly displaced supercells: 2 s on 4 vCPUs (AMD EPYC).", "r²SCAN+U single point, 40 runs (spin-polarised): from 71 s (144 atoms, 4 k-points) to 33 min (180 atoms, 12 k-points) on 16 vCPUs, summing to 5.0 h.", "r²SCAN+U single point, with its SCF unconverged, 4 runs (spin-polarised): from 27 min (144 atoms, 4 k-points) to 70 min (144 atoms, 2×2×2 k-mesh) on 16 vCPUs, summing to 3.4 h.", "r²SCAN+U single point, 4 runs (spin-polarised): from 38 min (144 atoms, 4 k-points) to 2.5 h (144 atoms, 2×2×2 k-mesh) on 32 vCPUs, summing to 5.0 h.", "PBEsol+U single point, 2 runs (36 atoms, 32 k-points, spin-polarised): 34 to 53 s each on 4 vCPUs (Intel Xeon).", "PBEsol+U single point (36 atoms, 100 k-points, spin-polarised): 26 s on 16 vCPUs (Intel Xeon).", "PBEsol+U search for the lowest filling of the orbitals (36 atoms, 9 k-points, spin-polarised, light settings): 2.9 min on 4 vCPUs (Intel Xeon).", "PBEsol+U relaxation (36 atoms, 32 k-points, spin-polarised, 7 steps): 38 s on 16 vCPUs (Intel Xeon).", "PBEsol+U single point with band energies, 3 runs (36 atoms, 100 k-points, spin-polarised): from 17 s (bands at 14 k-points) to 63 s (bands at 40 k-points) on 16 vCPUs, summing to 2.2 min.", "PBEsol+U DFPT permittivity and Born charges with their ground state (36 atoms, 75 k-points, 144-point k-mesh for the field's response in a reduced basis, spin-polarised): 21 min on 32 vCPUs (Intel Xeon).", "phono3py and FourPhonon, phonon Boltzmann transport with three-phonon scattering and randomly sampled four-phonon processes, after a fit of force constants to given forces (18 atoms, 405 three-phonon q-points): 2.2 min on 16 vCPUs (AMD EPYC).", "Together these used 309 vCPU-hours."]}}